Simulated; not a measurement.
{"formula": "PdGa6", "space_group": "Cmcm", "property": "orbital make-up of the electronic states", "method": {"name": "r²SCAN, with Löwdin's projections of the states", "program": "our DFT code", "known_error": "In our tests on 61 crystals, our DFT code and VASP agreed within 0.05 eV on a centre and 1 point on a share nine times in ten, but another choice of orbitals often changes a share by 10 to 60% of itself, and typically moves a centre by 0.1 eV, or by 0.3 for an early metal's d and 0.7 for a metal's p."}, "notes": ["Our DFT code projects the states on free atoms' orbitals, made orthogonal by Löwdin's method, and our own script averages over energy, so counts and shares are approximate.", "A shell's centre is the mean energy of the middle 80% of its filled states, over all its element's atoms, and its marks are the means around their 10% and 90% points. Its count includes its share of the bonds, so a formally empty shell has one too.", "Energies are from the Fermi level, and states are counted down to −12 eV, or −17 for Ga 4s and Ga 4p. A shell may have gaps between its marks, so its centre is a mean and needn't be a level. Weight in a distant band can pull a mark far out, and the centre too.", "Densities of states are of both spins, and are converged to about 5%, except beside narrow peaks and in dips. Those at the Fermi level are averaged over about 0.1 eV, so beside a steep edge they take in its tail.", "The rest of the states lies in shells that aren't named, such as most elements' outer s, or in no orbital, as between the atoms. Most metals' empty p shells aren't projected on, so their neighbours' counts and shares take in part of that weight."], "values": {"filled_shells": {"Pd 4d": {"electrons_per_atom": 9.2, "centre_eV": -3.95, "lower_mark_eV": -5.5, "upper_mark_eV": -2.3}, "Ga 4s": {"electrons_per_atom": 1.1, "centre_eV": -6.14, "lower_mark_eV": -10.3, "upper_mark_eV": -1.5}, "Ga 4p": {"electrons_per_atom": 1.9, "centre_eV": -4.15, "lower_mark_eV": -9.2, "upper_mark_eV": -0.7}}, "states_at_the_fermi_level_per_eV_per_atom": 0.29, "mean_states_per_eV_per_atom_in_ranges_from_the_fermi_level": {"−1.5 to 0 eV": 0.35, "−0.3 to 0 eV": 0.33, "0 to 0.3 eV": 0.3, "0 to 1.5 eV": 0.33}, "shares_at_the_fermi_level_percent": {"Ga 4p": 65, "Ga 4s": 23, "Pd 4d": 8, "the rest": 4}, "states_at_the_fermi_level_per_eV_per_atom_of_its_element": {"Pd 4d": 0.16, "Ga 4s": 0.08, "Ga 4p": 0.22}}, "structure": {"cell": {"a": 6.9, "b": 8.66, "c": 8.226}, "sites": [["Pd", "4c", 0, 0.1065, 0.25], ["Ga", "8e", 0.2003, 0, 0], ["Ga", "8f", 0, 0.3101, 0.0171], ["Ga", "8g", 0.1995, 0.7975, 0.25]], "relaxed_in": "r²SCAN", "starting_structure": "a calculated one from the Alexandria database"}, "ground_state": {"method": "r²SCAN", "program": "our DFT code", "energy_above_hull_meV_per_atom": 64, "magnetic_order": "none"}, "notes_on_the_results": {"notes": ["Within 1.5 eV of the Fermi level the density of states, per eV and atom and averaged over about 0.1 eV, is highest (0.37) at −1.45 eV. Within 1.5 eV of the Fermi level it is lowest (0.29) at the Fermi level."]}, "run_times": {"this_property": ["Our DFT code, r²SCAN single point with density of states (14 atoms, 245 k-points, 1,152-point k-mesh for the density of states): 69 s on 16 vCPUs (Intel Xeon)."]}}